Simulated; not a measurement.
{"series": "H going under Ru(10-11)", "what_changes": "the coverage", "about": "These values are gathered from the members' own records, and the series may have further members that aren't given here. A pair of members is compared in the methods that have both. The methods disagree on it if two put it in opposite orders, each by more than any stated margin, and it's otherwise too close to tell if one is within that margin. Signs are counted likewise. A percentage is null where the mean size is within the margin. Agreement between methods doesn't show that they're right.", "quantities": [{"quantity": "the shallow state's energy over that on the face, in eV", "methods_and_checks": ["Plane-wave PAW DFT in VASP 6.6.1, with its usual datasets at 450 eV. rev-vdW-DF2 made the structures, from the proposals of the learned potential PET-MAD. RPBE, BEEF-vdW and r²SCAN+rVV10 are single points on those, with all lengths scaled to each one's own lattice. The face is an ideal one, in a small cell with no other defect, and energies are electronic unless they say otherwise. The shallow zone is the first 2 to 3 Å under the face, and the deep one the next as many. The values are for one atom going under, while any others stay on the face. Our check against measurements, mostly quoted ones, had only lone atoms in pure metals, with no halogen and only two on a lattice site. It added the interstitials' zero-point energies. For the deepest H's energy against the enthalpy of solution in the bulk, in 14 cases (H), rev-vdW-DF2 was off by a mean 0.11 eV (24% of their mean size), and by 21% in the changes between them, which met our mark. The first figure is 42% in RPBE, 52% in BEEF-vdW and 23% in r²SCAN+rVV10. For the face's state against the deepest, beside the enthalpy of segregation, in 15 cases (C, S, Si and H), rev-vdW-DF2 was off by a mean 0.29 eV (23% of their mean size), and by 56% in the changes between them, which missed our mark. The first figure is 25% in RPBE, 25% in BEEF-vdW and 30% in r²SCAN+rVV10. Those on a lattice site were off by 0.70 eV (50%) and 0.75 eV (79%), against measurements that we had marked beforehand as weak. For the barriers against measured ones, most of which are of diffusion in the bulk and were set beside the inner hop's, in 15 cases (C, H, N and O), rev-vdW-DF2 was off by a mean 0.24 eV (18% of their mean size), and by 34% in the changes between them, which missed our mark. The first figure is 17% in RPBE, 19% in BEEF-vdW and 19% in r²SCAN+rVV10."], "members": [{"member": "1.5 on each nm²", "rev-vdW-DF2": 1.09, "RPBE": 1.03, "BEEF-vdW": 1.02, "r²SCAN+rVV10": 1.12}, {"member": "10.6 on each nm²", "rev-vdW-DF2": 1.05, "RPBE": 0.99, "BEEF-vdW": 0.98, "r²SCAN+rVV10": 1.08}, {"member": "15.1 on each nm²", "note": "The shallow state has a close rival in its zone, which is 0.03 eV lower in rev-vdW-DF2 on the structures' mesh.", "rev-vdW-DF2": 0.86, "RPBE": 0.79, "BEEF-vdW": 0.79, "r²SCAN+rVV10": 0.88}], "agreement": {"margin": 0.05, "all methods": {"on_each_member's_sign": {"agree": 3, "disagree": 0}, "on_each_pair's_order": {"agree": 2, "disagree": 0, "too_close_to_tell": 1}}, "RPBE against rev-vdW-DF2": {"on_each_member's_sign": {"agree": 3, "disagree": 0}, "on_each_pair's_order": {"agree": 2, "disagree": 0, "too_close_to_tell": 1}, "mean_difference": -0.0633, "mean_absolute_difference_as_percent_of_the_mean_size": 6.3, "mean_absolute_difference_in_changes_between_members_as_percent_of_their_mean_size": 4.3}, "BEEF-vdW against rev-vdW-DF2": {"on_each_member's_sign": {"agree": 3, "disagree": 0}, "on_each_pair's_order": {"agree": 2, "disagree": 0, "too_close_to_tell": 1}, "mean_difference": -0.07, "mean_absolute_difference_as_percent_of_the_mean_size": 7.0, "mean_absolute_difference_in_changes_between_members_as_percent_of_their_mean_size": 0.0}, "r²SCAN+rVV10 against rev-vdW-DF2": {"on_each_member's_sign": {"agree": 3, "disagree": 0}, "on_each_pair's_order": {"agree": 2, "disagree": 0, "too_close_to_tell": 1}, "mean_difference": 0.0267, "mean_absolute_difference_as_percent_of_the_mean_size": 2.7, "mean_absolute_difference_in_changes_between_members_as_percent_of_their_mean_size": 4.3}}}, {"quantity": "the deep state's energy over that on the face, in eV", "methods_and_checks": ["Plane-wave PAW DFT in VASP 6.6.1, with its usual datasets at 450 eV. rev-vdW-DF2 made the structures, from the proposals of the learned potential PET-MAD. RPBE, BEEF-vdW and r²SCAN+rVV10 are single points on those, with all lengths scaled to each one's own lattice. The face is an ideal one, in a small cell with no other defect, and energies are electronic unless they say otherwise. The shallow zone is the first 2 to 3 Å under the face, and the deep one the next as many. The values are for one atom going under, while any others stay on the face. Our check against measurements, mostly quoted ones, had only lone atoms in pure metals, with no halogen and only two on a lattice site. It added the interstitials' zero-point energies. For the deepest H's energy against the enthalpy of solution in the bulk, in 14 cases (H), rev-vdW-DF2 was off by a mean 0.11 eV (24% of their mean size), and by 21% in the changes between them, which met our mark. The first figure is 42% in RPBE, 52% in BEEF-vdW and 23% in r²SCAN+rVV10. For the face's state against the deepest, beside the enthalpy of segregation, in 15 cases (C, S, Si and H), rev-vdW-DF2 was off by a mean 0.29 eV (23% of their mean size), and by 56% in the changes between them, which missed our mark. The first figure is 25% in RPBE, 25% in BEEF-vdW and 30% in r²SCAN+rVV10. Those on a lattice site were off by 0.70 eV (50%) and 0.75 eV (79%), against measurements that we had marked beforehand as weak. For the barriers against measured ones, most of which are of diffusion in the bulk and were set beside the inner hop's, in 15 cases (C, H, N and O), rev-vdW-DF2 was off by a mean 0.24 eV (18% of their mean size), and by 34% in the changes between them, which missed our mark. The first figure is 17% in RPBE, 19% in BEEF-vdW and 19% in r²SCAN+rVV10."], "members": [{"member": "1.5 on each nm²", "rev-vdW-DF2": 0.96, "RPBE": 0.9, "BEEF-vdW": 0.9, "r²SCAN+rVV10": 0.99}, {"member": "10.6 on each nm²", "rev-vdW-DF2": 0.93, "RPBE": 0.87, "BEEF-vdW": 0.87, "r²SCAN+rVV10": 0.95}, {"member": "15.1 on each nm²", "note": "The shallow state has a close rival in its zone, which is 0.03 eV lower in rev-vdW-DF2 on the structures' mesh.", "rev-vdW-DF2": 0.78, "RPBE": 0.72, "BEEF-vdW": 0.73, "r²SCAN+rVV10": 0.8}], "agreement": {"margin": 0.05, "all methods": {"on_each_member's_sign": {"agree": 3, "disagree": 0}, "on_each_pair's_order": {"agree": 2, "disagree": 0, "too_close_to_tell": 1}}, "RPBE against rev-vdW-DF2": {"on_each_member's_sign": {"agree": 3, "disagree": 0}, "on_each_pair's_order": {"agree": 2, "disagree": 0, "too_close_to_tell": 1}, "mean_difference": -0.06, "mean_absolute_difference_as_percent_of_the_mean_size": 6.7, "mean_absolute_difference_in_changes_between_members_as_percent_of_their_mean_size": 0.0}, "BEEF-vdW against rev-vdW-DF2": {"on_each_member's_sign": {"agree": 3, "disagree": 0}, "on_each_pair's_order": {"agree": 2, "disagree": 0, "too_close_to_tell": 1}, "mean_difference": -0.0567, "mean_absolute_difference_as_percent_of_the_mean_size": 6.4, "mean_absolute_difference_in_changes_between_members_as_percent_of_their_mean_size": 5.6}, "r²SCAN+rVV10 against rev-vdW-DF2": {"on_each_member's_sign": {"agree": 3, "disagree": 0}, "on_each_pair's_order": {"agree": 2, "disagree": 0, "too_close_to_tell": 1}, "mean_difference": 0.0233, "mean_absolute_difference_as_percent_of_the_mean_size": 2.6, "mean_absolute_difference_in_changes_between_members_as_percent_of_their_mean_size": 5.6}}}, {"quantity": "the barrier from the face to the shallow state, in eV", "methods_and_checks": ["Plane-wave PAW DFT in VASP 6.6.1, with its usual datasets at 450 eV. rev-vdW-DF2 made the structures, from the proposals of the learned potential PET-MAD. RPBE, BEEF-vdW and r²SCAN+rVV10 are single points on those, with all lengths scaled to each one's own lattice. The face is an ideal one, in a small cell with no other defect, and energies are electronic unless they say otherwise. The shallow zone is the first 2 to 3 Å under the face, and the deep one the next as many. The values are for one atom going under, while any others stay on the face. Our check against measurements, mostly quoted ones, had only lone atoms in pure metals, with no halogen and only two on a lattice site. It added the interstitials' zero-point energies. For the deepest H's energy against the enthalpy of solution in the bulk, in 14 cases (H), rev-vdW-DF2 was off by a mean 0.11 eV (24% of their mean size), and by 21% in the changes between them, which met our mark. The first figure is 42% in RPBE, 52% in BEEF-vdW and 23% in r²SCAN+rVV10. For the face's state against the deepest, beside the enthalpy of segregation, in 15 cases (C, S, Si and H), rev-vdW-DF2 was off by a mean 0.29 eV (23% of their mean size), and by 56% in the changes between them, which missed our mark. The first figure is 25% in RPBE, 25% in BEEF-vdW and 30% in r²SCAN+rVV10. Those on a lattice site were off by 0.70 eV (50%) and 0.75 eV (79%), against measurements that we had marked beforehand as weak. For the barriers against measured ones, most of which are of diffusion in the bulk and were set beside the inner hop's, in 15 cases (C, H, N and O), rev-vdW-DF2 was off by a mean 0.24 eV (18% of their mean size), and by 34% in the changes between them, which missed our mark. The first figure is 17% in RPBE, 19% in BEEF-vdW and 19% in r²SCAN+rVV10."], "members": [{"member": "1.5 on each nm²", "rev-vdW-DF2": 1.58, "RPBE": 1.5, "BEEF-vdW": 1.5, "r²SCAN+rVV10": 1.64}, {"member": "10.6 on each nm²", "rev-vdW-DF2": 1.28, "RPBE": 1.23, "BEEF-vdW": 1.23, "r²SCAN+rVV10": 1.32}, {"member": "15.1 on each nm²", "note": "The shallow state has a close rival in its zone, which is 0.03 eV lower in rev-vdW-DF2 on the structures' mesh.", "rev-vdW-DF2": 1.31, "RPBE": 1.22, "BEEF-vdW": 1.21, "r²SCAN+rVV10": 1.34}], "agreement": {"margin": 0.05, "all methods": {"on_each_member's_sign": {"agree": 3, "disagree": 0}, "on_each_pair's_order": {"agree": 2, "disagree": 0, "too_close_to_tell": 1}}, "RPBE against rev-vdW-DF2": {"on_each_member's_sign": {"agree": 3, "disagree": 0}, "on_each_pair's_order": {"agree": 2, "disagree": 0, "too_close_to_tell": 1}, "mean_difference": -0.0733, "mean_absolute_difference_as_percent_of_the_mean_size": 5.3, "mean_absolute_difference_in_changes_between_members_as_percent_of_their_mean_size": 13.3}, "BEEF-vdW against rev-vdW-DF2": {"on_each_member's_sign": {"agree": 3, "disagree": 0}, "on_each_pair's_order": {"agree": 2, "disagree": 0, "too_close_to_tell": 1}, "mean_difference": -0.0767, "mean_absolute_difference_as_percent_of_the_mean_size": 5.5, "mean_absolute_difference_in_changes_between_members_as_percent_of_their_mean_size": 16.7}, "r²SCAN+rVV10 against rev-vdW-DF2": {"on_each_member's_sign": {"agree": 3, "disagree": 0}, "on_each_pair's_order": {"agree": 2, "disagree": 0, "too_close_to_tell": 1}, "mean_difference": 0.0433, "mean_absolute_difference_as_percent_of_the_mean_size": 3.1, "mean_absolute_difference_in_changes_between_members_as_percent_of_their_mean_size": 10.0}}}, {"quantity": "the barrier from the shallow state to the deep state, in eV", "methods_and_checks": ["Plane-wave PAW DFT in VASP 6.6.1, with its usual datasets at 450 eV. rev-vdW-DF2 made the structures, from the proposals of the learned potential PET-MAD. RPBE, BEEF-vdW and r²SCAN+rVV10 are single points on those, with all lengths scaled to each one's own lattice. The face is an ideal one, in a small cell with no other defect, and energies are electronic unless they say otherwise. The shallow zone is the first 2 to 3 Å under the face, and the deep one the next as many. The values are for one atom going under, while any others stay on the face. Our check against measurements, mostly quoted ones, had only lone atoms in pure metals, with no halogen and only two on a lattice site. It added the interstitials' zero-point energies. For the deepest H's energy against the enthalpy of solution in the bulk, in 14 cases (H), rev-vdW-DF2 was off by a mean 0.11 eV (24% of their mean size), and by 21% in the changes between them, which met our mark. The first figure is 42% in RPBE, 52% in BEEF-vdW and 23% in r²SCAN+rVV10. For the face's state against the deepest, beside the enthalpy of segregation, in 15 cases (C, S, Si and H), rev-vdW-DF2 was off by a mean 0.29 eV (23% of their mean size), and by 56% in the changes between them, which missed our mark. The first figure is 25% in RPBE, 25% in BEEF-vdW and 30% in r²SCAN+rVV10. Those on a lattice site were off by 0.70 eV (50%) and 0.75 eV (79%), against measurements that we had marked beforehand as weak. For the barriers against measured ones, most of which are of diffusion in the bulk and were set beside the inner hop's, in 15 cases (C, H, N and O), rev-vdW-DF2 was off by a mean 0.24 eV (18% of their mean size), and by 34% in the changes between them, which missed our mark. The first figure is 17% in RPBE, 19% in BEEF-vdW and 19% in r²SCAN+rVV10."], "members": [{"member": "1.5 on each nm²", "rev-vdW-DF2": 0.37, "RPBE": 0.37, "BEEF-vdW": 0.37, "r²SCAN+rVV10": 0.39}, {"member": "10.6 on each nm²", "rev-vdW-DF2": 0.69, "RPBE": 0.67, "BEEF-vdW": 0.68, "r²SCAN+rVV10": 0.72}], "agreement": {"margin": 0.05, "all methods": {"on_each_member's_sign": {"agree": 2, "disagree": 0}, "on_each_pair's_order": {"agree": 1, "disagree": 0}}, "RPBE against rev-vdW-DF2": {"on_each_member's_sign": {"agree": 2, "disagree": 0}, "on_each_pair's_order": {"agree": 1, "disagree": 0}, "mean_difference": -0.01, "mean_absolute_difference_as_percent_of_the_mean_size": 1.9, "mean_absolute_difference_in_changes_between_members_as_percent_of_their_mean_size": 6.2}, "BEEF-vdW against rev-vdW-DF2": {"on_each_member's_sign": {"agree": 2, "disagree": 0}, "on_each_pair's_order": {"agree": 1, "disagree": 0}, "mean_difference": -0.005, "mean_absolute_difference_as_percent_of_the_mean_size": 0.9, "mean_absolute_difference_in_changes_between_members_as_percent_of_their_mean_size": 3.1}, "r²SCAN+rVV10 against rev-vdW-DF2": {"on_each_member's_sign": {"agree": 2, "disagree": 0}, "on_each_pair's_order": {"agree": 1, "disagree": 0}, "mean_difference": 0.025, "mean_absolute_difference_as_percent_of_the_mean_size": 4.7, "mean_absolute_difference_in_changes_between_members_as_percent_of_their_mean_size": 3.1}}}]}